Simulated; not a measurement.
{"material": "amorphous Si₇₀La₁₃Zr₁₀P₇ oxide", "nominal_atomic_percent": {"La": 4.38, "O": 66.33, "P": 2.36, "Si": 23.57, "Zr": 3.37}, "how_its_cells_were_made": "The learned potential PET-MAD-S 1.6 cooled 6 melts of about 100 atoms (starting temperature 3900 to 4300 K) at 86 to 94 K/ps, with its pressure corrected to DFT's, to 45% of their starting temperature, and then to 300 K in a few ps. VASP, in r²SCAN+rVV10 without spin, then relaxed each glass's atoms and volume at 0 K. Springs kept the hot anions from pairing. So fast a quench leaves more disorder than a real glass has, and the composition may really crystallise or unmix.", "cells": 5, "density": {"method": "The volume that VASP's r²SCAN+rVV10 gave after the learned potential's quench.", "known_error": "It was 4% from the measured density (root mean square) in 45 oxide glasses and dense films.", "g_per_cm3": 3.14}, "thermal_conductivity": {"method": "Calculated by the harmonic theory of Allen and Feldman, in r²SCAN+rVV10 without spin, by our plane-wave PAW DFT code. That relaxed each cell's atoms again at its volume, to 0.003 eV/Å, and found its force constants by perturbation theory, at 500 eV and Γ. They were interpolated to 4×4×4 wavevectors, with the long-ranged forces of the Born charges. A mode's diffusivity sums its couplings to the others by the heat flux, and we gave that sum's delta function a Gaussian's standard deviation of 1.4 meV, which is four spacings of the lower half of the modes. The modes have Bose–Einstein statistics, and the structure is frozen at every temperature. Anharmonicity, the long free paths of sound waves, any electrons' heat and a film's interfaces are left out.", "known_error": "It usually reads low, and it failed its check on films. For about 55 bulk oxide glasses at room temperature, it gave a median 0.8 of the measured value, and 0.65 to 1.1 for eight in ten. About a quarter of those were measured as diffusivities, which we multiplied by our own heat capacities. For 19 oxide and nitride films the median was 0.8 too, but that range was 0.5 to 1.6, and it predicted the changes between one laboratory's films no better than assuming none. In–Zn and In–Ga–Zn oxides read 0.45 to 0.75, and no oxide of Hf or Zr could be checked. Other temperatures are nearly unchecked, and the cold values can be much lower still, as Si₃N₄'s was at 100 K.", "numerical_tests": "In tests on three to fourteen oxide cells each, other k-points, a higher cutoff or HSE06 moved the value at 300 K by under 2%. Twice the atoms moved Al₂O₃'s by 2%, and SiO₂'s by −1 ± 8%. VASP's force constants, with our own sum, agreed within 3% in two cells.", "at_300_k_w_per_m_k": 0.673, "its_standard_error_over_the_cells": 0.03, "by_cell_at_300_k_w_per_m_k": {"1": 0.589, "2": 0.701, "3": 0.66, "4": 0.749, "5": 0.665}, "thermal_diffusivity_at_300_k_mm2_per_s": 0.369, "by_temperature_w_per_m_k": {"100 K": 0.36, "150 K": 0.481, "200 K": 0.565, "250 K": 0.626, "300 K": 0.673, "400 K": 0.74, "500 K": 0.783, "600 K": 0.812}}, "minimum_thermal_conductivity": {"method": "Cahill and Pohl's formula, for comparison, with the speeds of sound from Voigt's averages of VASP's r²SCAN+rVV10 elastic constants. For those a learned potential proposed how the ions follow a strain.", "known_error": "For about 75 oxides and nitrides, the value at 300 K was a median 1.0 times the measured one, and 0.7 to 1.6 for eight in ten. Such cells' Young's moduli average about a fifth under the measured ones, so the speeds are probably a tenth low.", "longitudinal_and_transverse_speeds_km_per_s": [4.8, 2.78], "at_300_k_w_per_m_k": 0.88, "at_high_temperature_w_per_m_k": 0.97}, "thermodynamics": {"method": "Our harmonic sums over the same r²SCAN+rVV10 modes of our DFT code, at constant volume.", "known_error": "They weren't checked against measurements. They leave out anharmonicity, expansion, the glass transition and the configurational entropy.", "heat_capacity_j_per_g_k": {"100 K": 0.228, "150 K": 0.344, "200 K": 0.438, "250 K": 0.515, "300 K": 0.58, "400 K": 0.676, "500 K": 0.741, "600 K": 0.784}, "vibrational_entropy_at_300_k_j_per_k_and_mole_of_atoms": 16.2, "zero_point_energy_mev_per_atom": 95.2}, "vibrations": {"method": "Our sums over the same harmonic r²SCAN+rVV10 modes and Allen–Feldman diffusivities of our DFT code, with the cells pooled. A participation ratio is 1 where all atoms share a mode's energy equally.", "known_error": "They weren't checked against measurements. In four cells of various glasses, VASP's wavenumbers agreed within about 5 cm⁻¹ (root mean square). So small a cell describes the lowest band poorly, and overstates a localised mode's participation ratio.", "columns": ["per cent of the modes", "their mean diffusivity in mm²/s", "per cent of the conductivity at 300 K", "their mean participation ratio at Γ", "per cent of the infrared intensity at Γ, by the Born charges of every cell"], "by_wavenumber_per_cm": {"0 to 100": [8.0, 0.691, 23.6, 0.28, 0.5], "100 to 200": [13.7, 0.491, 27.6, 0.41, 1.9], "200 to 300": [13.0, 0.352, 17.5, 0.42, 3.2], "300 to 400": [12.2, 0.303, 12.6, 0.42, 6.5], "400 to 500": [11.4, 0.275, 9.3, 0.43, 9.2], "500 to 600": [7.0, 0.164, 2.9, 0.31, 4.1], "600 to 700": [4.6, 0.141, 1.3, 0.25, 3.5], "700 to 800": [5.2, 0.221, 1.8, 0.26, 4.1], "800 to 900": [4.5, 0.094, 0.6, 0.14, 7.7], "900 to 1000": [6.1, 0.123, 0.7, 0.14, 23.1], "1000 to 1100": [7.9, 0.228, 1.3, 0.22, 23.7], "1100 to 1200": [5.1, 0.258, 0.7, 0.15, 9.9], "1200 to 1300": [1.1, 0.18, 0.1, 0.07, 2.6]}}, "dielectric_response": {"method": "Perturbation theory in r²SCAN+rVV10 by our DFT code, on a shifted 2×2×2 mesh, with the ions' part from the harmonic modes at Γ. One soft mode can dominate that part in a cell, so these are medians over every cell.", "known_error": "These weren't themselves checked against measurements. In 356 oxide cells both constants were a median 2% above those of a method in VASP, whose static constant erred by about 25% against measured oxides. That one was 1.6 to 1.8 times too high for five of nine films with much La or Zr, and only 0.4 to 0.6 of the four highest measured constants, those of Nb₂O₅, SrTa₂O₆, LaLuO₃ and a bismuth borate.", "electronic_dielectric_constant": 2.61, "static_dielectric_constant": 6.78, "mean_born_charges_e": {"La": 3.86, "O": -1.78, "P": 3.61, "Si": 3.3, "Zr": 4.5}}, "notes_on_the_results": {"remarks": ["One melt gave no relaxation. The relaxation stalled."]}, "run_times": ["r²SCAN+rVV10 relaxation, perturbation theory with a field and Allen–Feldman sums in our DFT code, 5 runs (98 to 101 atoms): 402 to 537 s each on 16 vCPUs (AMD EPYC)."]}